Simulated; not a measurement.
{"formula": "Ba2FeF6", "space_group": "Cmce", "property": "effective masses", "method": {"name": "r²SCAN+U without spin–orbit coupling or phonons, as the bare bands' conductivity masses, averaged over each edge's carriers at 300 K", "program": "The DFT code and BoltzTraP2 26.3.1"}, "notes": ["A carrier's mass is the harmonic mean over directions.", "The distance to the next band is the least at one k-point, among the states within 0.1 eV of the edge.", "A density-of-states mass is that of one band with both spins which would hold as many carriers.", "The moments are held in their order, which a real crystal may have lost at 300 K. Another order, even of nearly the same energy, can halve or double a heavy mass.", "Values are capped at 50 mₑ. A heavier mass is only rough, and the interpolation's noise can make it far too light.", "These masses can depend strongly on the U, and with the same U two codes differed by a quarter in one of our tests. Real carriers in such a crystal may hop as small polarons, which are left out.", "Coordinates of k are in the reciprocal axes of the conventional cell.", "The remaining notes are on the crystal's structure and ground state.", "In our tests on five chlorides and bromides, the gap in r²SCAN with a U was up to 1.5 eV too narrow. We have tested no fluoride, whose gap may be several eV too narrow.", "r²SCAN+U can choose the wrong magnetic order, or give one to a crystal that really has none."], "caution": "Some of these results are doubtful; see the notes after them.", "values": {"electron_mass_mₑ": "over 50", "electron_masses_by_direction_mₑ": {"along c": "over 50", "along b": "over 50", "along a": "over 50"}, "electron_density_of_states_mass_mₑ": 17, "effective_density_of_conduction_states_at_300_K_per_cm3": 1.7e+21, "conduction_bottom_at": "zone-boundary point k = (1, 0, 0)", "distance_to_the_next_conduction_band_of_its_spin_eV": 0.0, "distance_to_the_conduction_bottom_of_the_other_spin_eV": 0.09, "hole_mass_mₑ": "over 50", "hole_masses_by_direction_mₑ": {"along c": 40, "along b": 40, "along a": "over 50"}, "hole_density_of_states_mass_mₑ": 26, "effective_density_of_valence_states_at_300_K_per_cm3": 3.3e+21, "valence_top_at": "zone-boundary point k = (0, 0, 0.5)", "distance_to_the_next_valence_band_of_its_spin_eV": 0.0, "distance_to_the_valence_top_of_the_other_spin_eV": 1.05}, "structure": {"cell": {"a": 17.39, "b": 6.111, "c": 6.108}, "sites": [["Ba", "8d", 0.3395, 0, 0], ["Fe", "4a", 0, 0, 0], ["F", "8e", 0.25, 0.2454, 0.25], ["F", "16g", 0.0793, 0.1616, 0.838]], "relaxed_in": "r²SCAN+U (U = 2.5 eV on Fe)", "starting_structure": "a calculated one from the Open Quantum Materials Database"}, "ground_state": {"method": "r²SCAN+U", "program": "dft", "energy_above_hull_meV_per_atom": 49, "magnetic_order": "ferromagnetic", "kind_of_order_is_decided_in_this_method": false}, "notes_on_the_results": {"notes": ["Electrons, whose edge lies at the zone-boundary point k = (1, 0, 0): 64 mₑ along c, 67 along b and 1500 along a, with a harmonic mean of 96. Their density-of-states mass, that of one band with both spins which would hold as many carriers as all their valleys do, is 16.6 mₑ. At the edge's own wavevector, the next band of its spin lies 0.05 eV higher. Among the states within 0.1 eV of the edge, that vertical distance falls to zero. The other spin's edge lies about 0.09 eV higher.", "Holes, whose edge lies at the zone-boundary point k = (0, 0, 0.5): 39.6 mₑ along c, 40.2 along b and 6800 along a, with a harmonic mean of 60. Their density-of-states mass, that of one band with both spins which would hold as many carriers as all their valleys do, is 26.0 mₑ. Two bands of one spin meet at the edge, to within 5 meV. The other spin's edge lies about 1.05 eV lower.", "HSE06 puts the conduction bottom at Γ, so the electrons' masses may differ from these.", "HSE06 puts the valence top near k = (0, 0, 0.33), so the holes' masses may differ from these.", "The remaining notes are on the crystal's structure and ground state.", "The magnetic order is undecided, since the lowest states are too close to rank with confidence."], "on_the_method": {"known_error": "We have no test on magnets or on bands as narrow as its electrons' and holes', whose masses depend strongly on the functional and the U, and whose real carriers often hop as small polarons."}}, "run_times": {"this_property": ["r²SCAN+U single point with band energies, 6 runs (18 atoms, 144 k-points, spin-polarised): from 16 s (bands at 1 k-point) to 58 s (bands at 320 k-points) on 16 vCPUs (AMD EPYC), summing to 3.3 min.", "BoltzTraP2, band interpolation and Boltzmann transport (18 atoms, 5 bands, 103 irreducible k-points): 3 s on 4 vCPUs (AMD EPYC).", "Together these used 53 vCPU-minutes."]}}